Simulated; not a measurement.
{"formula": "K2Hg2TeO6", "space_group": "C2/m", "property": "Bader charges", "method": {"name": "r²SCAN, with Bader's analysis of the density", "program": "our DFT code", "known_error": "In our tests on over 100 crystals, our DFT code's and VASP's mean charges of an element differed by 0.01 e in the median, and by about 0.3 e at most, in perchlorates, where our DFT code's match a calculation with all the electrons."}, "notes": ["A Bader charge is not an oxidation state: in a salt it's usually smaller, and in an alloy it also counts how the atoms share the space.", "Our own script averages the atoms' charges, and gives any maximum of the density on a bond between two like atoms of a non-metal or metalloid to those atoms.", "The values leave out spin–orbit coupling."], "values": {"mean_charges_e": {"K": 0.86, "Hg": 1.02, "Te": 3.32, "O": -1.18}, "mean_basin_volumes_Å3": {"K": 19.3, "Hg": 19.5, "Te": 8.9, "O": 14.8}}, "structure": {"cell": {"a": 6.073, "b": 9.793, "c": 6.583, "beta": 112.28}, "sites": [["K", "4g", 0, 0.1831, 0], ["Hg", "4h", 0, 0.334, 0.5], ["Te", "2c", 0, 0, 0.5], ["O", "4i", 0.2134, 0, 0.3356], ["O", "8j", 0.1936, 0.1415, 0.6934]], "relaxed_in": "r²SCAN", "starting_structure": "a calculated one from the Alexandria database"}, "ground_state": {"method": "r²SCAN", "program": "our DFT code", "energy_above_hull_meV_per_atom": 37, "magnetic_order": "none"}, "notes_on_the_results": {"notes": ["The basins leave out 3% of the cell, where the density is under 0.001 electrons per bohr³.", "The remaining notes are on the crystal's structure and ground state.", "At its size, the gap in r²SCAN is typically 20 to 40% too narrow, by our tests, and can be under half the real one."]}, "run_times": {"this_property": ["Our DFT code, r²SCAN single point with Bader charges (11 atoms, 216 k-points): 23 s on 4 vCPUs (Intel Xeon)."]}}